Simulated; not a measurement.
{"step": "Al(N(CH3)2)3* + TiBr4* → Al(N(CH3)2)3Br* + TiBr3*", "face": "Al₃Ti(110)", "about": "Part of a network of reactions for the thermal atomic layer deposition of Al3Ti on itself. The slab was cut from the crystal at rev-vdW-DF2's lattice (a = 3.833, c = 8.610 Å), and is 8.1 Å thick, with its lowest 57% of atoms held and Al outermost. In rev-vdW-DF2 it had the lowest surface energy of 23 endings of 9 low-index faces that aren't polar, each in its smallest cell, at chemical potentials midway between those of the film's equilibria with its two neighbouring solids. In rev-vdW-DF2's tests of this slab with Cl, CO and an adatom, a finer k-mesh than the energies' moved an energy of adsorption by up to 0.03 eV (1.9%), a wider cell (where the site was the same) by 0.007 eV (0.5%), and more held layers by 0.07 eV (4.5%), where the percentages are of those energies' mean size.", "method": "Plane-wave PAW DFT in our DFT code. rev-vdW-DF2 made the structures and vibrations, from starts that learned potentials proposed, and r²SCAN+rVV10, optB88-vdW and RPBE are single points on those structures. optB88-vdW is close kin to rev-vdW-DF2, so their agreement shows little, and RPBE has no dispersion, so it binds large fragments too weakly. A star marks what is adsorbed. Each fragment is alone in its cell on a clean face, where a film that grows is crowded and rough. Energies are electronic, with no zero-point energy unless they say so. The slab is Al88Ti24, with its lowest 64 atoms held, in a cell of 1.87 nm² by 27.5 Å, with a dipole correction. Its k-mesh is 2×2 shifted for structures and 2×2 shifted for energies, which are extrapolated from a Gaussian smearing of 0.2 eV. Each energy had a search for lower electronic states. rev-vdW-DF2's also tested for a magnet, and the other methods have spin only where it found one. Wavenumbers are with the slab held still, so by the reduced mass the stretch of a bond to one of its atoms is too low, by up to about half where that atom is much the lighter. Reactants and products are each at their lowest found, and apart, from runs that aren't among those timed here. For a metal complex that any cycle doses, a whole silane, H2, O2, O3 and N2O, that is only among the forms in which it lands from the gas. Atoms count as bonded within 1.22 times the sum of their covalent radii plus 0.1 Å, and hollows of different stacking aren't told apart.", "search": "The learned potential PET-MAD began 18 scans and 40 guesses with the bonds half made, and refined the lowest, which it also tried at 24 other places. Another learned potential climbed from 32 copies of the lowest tops. DFT tried 3 of the lowest paths, and a lower one may exist. Moves between sites and conformers are taken to be faster than the step. One calculator jumped between all these structures, which is the likely cause of any warning on its trajectory's energy.", "known_errors": ["Against 15 barriers of small molecules on Ru, Rh, Ir and NiAl, derived from measurements (three are those of functionals that match molecular beams, one of them RPBE), the mean absolute error was 0.41 eV (46% of the mean size) in rev-vdW-DF2, 0.50 (55%) in r²SCAN+rVV10, 0.35 (39%) in optB88-vdW and 0.16 (18%) in RPBE. On average rev-vdW-DF2 put the 7 from the gas 0.56 eV (77%) too low, the 5 splittings on the surface 0.29 eV (31%) too low and the 3 recombinations 0.28 eV (22%) too high. In rev-vdW-DF2, 29 differences between them of over 0.2 eV (0.87 on average) were 58% off, and 86% had the right sign. So rev-vdW-DF2 missed our pass mark (0.2 eV and 25%, with differences under 50% off and 85% right in sign). RPBE met it. Trends between faces are barely tested. No measured case had a halogen, a precursor or a large ligand, or was on Mo or a silicide.", "In all 26 whole reactions that were checked against tabulated enthalpies (of metal halides, carbonyls and RuO₄), all four methods put the way from the gaseous precursor to the film too far uphill, by a mean 1.6 to 1.9 eV a molecule (47% to 57% of the mean size). Their spread doesn't show this error, and how it's shared among the steps is unknown.", "A random 162 steps were searched again on PET-MAD alone, about three times as hard and from another seed. In rev-vdW-DF2 its top was over 0.1 eV lower (about 14% of a typical barrier) in 24, and that much higher in 11. Only 10 of the lower ones were converged saddles that lead to the products, and those were at most 0.5 eV lower.", "As a test of the program alone, VASP made r²SCAN+rVV10 single points on the same structures for 1099 steps of smaller fragments without spin. Its barriers differed from our DFT code's by a mean 0.004 eV (0.6% of their mean size), and by at most 0.03."], "outcome": "The top is a saddle that was converged on DFT's forces, with a negative curvature along its mode. DFT relaxations from its two sides gave the structures before and after it. Those could stop at 0.05 eV/Å, so either may be a shelf and no true minimum.", "top_above_the_reactants_eV": {"rev-vdW-DF2": 1.14, "r²SCAN+rVV10": 1.2, "optB88-vdW": 1.03, "RPBE": 1.17, "range": "0.17 eV, 15% of their mean size (0.17 eV without RPBE)"}, "reaction_energy_eV": {"rev-vdW-DF2": 0.47, "r²SCAN+rVV10": 0.45, "optB88-vdW": 0.37, "RPBE": 0.51, "range": "0.14 eV, 31% of their mean size (0.10 eV without RPBE)", "signs": "agree"}, "rates": {"about": "By transition-state theory, at kT/h over the highest in free energy of the top and the two sides, with no tunnelling, diffusion or count of equivalent paths. Where two fragments meet, a constant is per site, and is to be multiplied by both coverages. The adsorbate's atoms vibrate harmonically on a rigid slab, with imaginary modes and those under 50 cm⁻¹ raised to that, which understates the entropy of what is loosely bound.", "°C": [200, 300, 400], "forward": {"rev-vdW-DF2_zero_point_change_to_the_top_eV": 0.01, "rev-vdW-DF2_prefactor_over_the_top_at_300_°C_per_s": "1.7e+13", "log10_rate_constant_per_s": {"rev-vdW-DF2": [1.0, 3.1, 4.7], "r²SCAN+rVV10": [0.3, 2.5, 4.2], "optB88-vdW": [2.1, 4.1, 5.5], "RPBE": [0.7, 2.9, 4.4], "range": [1.8, 1.6, 1.3], "range_without_RPBE": [1.8, 1.6, 1.3]}}, "backward": {"rev-vdW-DF2_zero_point_change_to_the_top_eV": -0.05, "rev-vdW-DF2_prefactor_over_the_top_at_300_°C_per_s": "2.1e+13", "log10_rate_constant_per_s": {"rev-vdW-DF2": [6.6, 7.9, 8.7], "r²SCAN+rVV10": [5.7, 7.1, 8.1], "optB88-vdW": [6.8, 8.0, 8.9], "RPBE": [6.8, 8.0, 8.9], "range": [1.1, 0.9, 0.8], "range_without_RPBE": [1.1, 0.9, 0.8]}}}, "in_rev-vdW-DF2": {"apart": {"Al(N(CH3)2)3*": "Al to 4 Al and 1 Ti; N to 1 Al (×2)", "TiBr4*": "Ti to 4 Al and 1 Ti; Br to 1 Al (×4)", "Al(N(CH3)2)3Br*": "Al to 1 Al; N to 1 Al (×3)", "TiBr3*": "Ti to 4 Al and 1 Ti; Br to 1 Al (×3)"}, "along_the_path": {"before": {"eV_against_the_top_on_the_structures_mesh": -0.58, "parting_Ti29–Br30_Å": 2.51, "forming_Al1–Br30_Å": 3.81, "bonded": "Al to 2 Al; N to 1 Al (×2); Ti to 4 Al and 1 Ti; Br to 1 Al (×4)"}, "top": {"eV_against_the_top_on_the_structures_mesh": 0.0, "parting_Ti29–Br30_Å": 3.11, "forming_Al1–Br30_Å": 2.98, "bonded": "Al to 1 Al; N to 1 Al (×2); Ti to 4 Al and 1 Ti; Br to 1 Al (×4)"}, "after": {"eV_against_the_top_on_the_structures_mesh": -0.64, "parting_Ti29–Br30_Å": 4.66, "forming_Al1–Br30_Å": 2.35, "bonded": "N to 1 Al (×2); Ti to 4 Al and 1 Ti; Br to 1 Al (×3)"}}, "at_the_top": {"bonds_to_the_slab_Å": {"Al1–Al(s)": [3.13], "N6–Al(s)": [2.05], "N24–Al(s)": [2.1], "Ti29–Ti(s)": [2.75], "Ti29–Al(s)": [2.98, 3.0, 3.01, 3.02], "Br30–Al(s)": [2.54], "Br31–Al(s)": [2.66], "Br32–Al(s)": [2.57], "Br33–Al(s)": [2.53]}, "own_bonds_Å": {"Al1–N6": 1.93, "C2–N6": 1.49, "N6–C7": 1.49, "Al1–N15": 1.81, "C11–N15": 1.45, "N15–C16": 1.46, "Al1–N24": 1.91, "C20–N24": 1.49, "N24–C25": 1.49, "Al1–Br30": 2.98, "Ti29–Br30": 3.11, "Ti29–Br31": 2.52, "Ti29–Br32": 2.59, "Ti29–Br33": 2.62}, "bader_charge_e": -2.05, "bader_charges_e": {"Al1": 2.28, "C2": 0.27, "N6": -1.51, "C7": 0.27, "C11": 0.35, "N15": -1.39, "C16": 0.34, "C20": 0.27, "N24": -1.51, "C25": 0.28, "Ti29": 1.13, "Br30": -0.77, "Br31": -0.68, "Br32": -0.71, "Br33": -0.71}, "work_function_eV": {"clean": 4.31, "with_it": 3.88}, "d_band_centre_of_the_bonded_atoms_when_clean_eV": 1.23, "moment_of_the_cell_μB": 0.3, "largest_move_of_a_slab_atom_Å": 0.23, "wavenumbers_cm-1": "91i 31 41 52 61 64 67 78 79 89 90 92 98 108 114 114 121 125 134 145 161 181 187 193 201 205 210 212 219 229 243 250 264 269 279 309 334 345 371 394 436 462 528 585 631 865 872 969 996 1001 1052 1063 1066 1074 1078 1080 1122 1129 1133 1139 1193 1194 1252 1376 1382 1395 1402 1406 1407 1413 1420 1422 1425 1431 1436 1438 1447 1449 1452 1456 1470 2847 2863 2866 2882 2887 2897 2905 2908 2950 2961 2964 2965 2990 3011 3014 3019 3024 3035", "structure_Å": "Al1 0.00 0.00 2.80; C2 -2.80 -0.49 2.90; H3 -3.82 -0.13 2.65; H4 -2.67 -0.45 4.00; H5 -2.73 -1.52 2.55; N6 -1.80 0.38 2.21; C7 -2.12 1.78 2.59; H8 -2.11 1.90 3.68; H9 -1.40 2.48 2.13; H10 -3.13 2.06 2.23; C11 0.61 -0.51 5.57; H12 1.68 -0.36 5.83; H13 0.48 -1.56 5.26; H14 0.03 -0.38 6.50; N15 0.14 0.41 4.55; C16 0.22 1.78 5.06; H17 -0.04 2.52 4.29; H18 1.23 2.03 5.42; H19 -0.48 1.92 5.91; C20 1.98 -1.96 2.70; H21 2.63 -1.20 2.26; H22 2.33 -2.95 2.37; H23 2.09 -1.93 3.80; N24 0.57 -1.75 2.28; C25 -0.24 -2.90 2.80; H26 -1.27 -2.85 2.41; H27 -0.26 -2.93 3.90; H28 0.20 -3.84 2.43; Ti29 5.30 2.43 1.57; Br30 2.42 1.73 2.51; Br31 4.64 4.67 2.52; Br32 5.53 0.05 2.56; Br33 7.68 2.85 2.56; Al(s) 0.35 -1.70 0.20; Al(s) -1.81 0.06 0.19; Ti(s) 5.31 2.46 -1.19; Al(s) 2.85 1.61 0.02; Al(s) 7.74 3.32 0.07; Al(s) 5.55 5.03 0.05; Al(s) 5.06 -0.12 0.05"}}, "notes": ["Whatever has over nine atoms other than H is in a wider cell than the rest. Each energy is taken against its own cell's clean slab."], "doubts": ["Some of these results are doubtful; see the notes after them."], "notes_on_the_results": {"doubts": ["TiBr4* has a moment in r²SCAN+rVV10 that differs from rev-vdW-DF2's by over 2 μB, so that energy may include the slab's own magnetism.", "TiBr4* had the program's warning on its electronic state: unconfirmed state.", "TiBr3* has a moment in r²SCAN+rVV10 that differs from rev-vdW-DF2's by over 2 μB, so that energy may include the slab's own magnetism.", "TiBr3* had the program's warning on its electronic state: unconfirmed state.", "The top has a moment in r²SCAN+rVV10 that differs from rev-vdW-DF2's by over 2 μB, so that energy may include the slab's own magnetism."]}, "run_times": ["a search for a fragment's poses with the learned potential PET-MAD (140 atoms): 970 s on 16 vCPUs (AMD EPYC).", "a search for a step's saddles with the learned potential PET-MAD (145 atoms): 2,859 s on 16 vCPUs (AMD EPYC).", "rev-vdW-DF2 search for a saddle and its ends in our DFT code, with the learned potential PET-MAD choosing the steps (145 atoms): 4,919 s on 16 vCPUs (Intel Xeon).", "rev-vdW-DF2 relaxation of a slab in our DFT code (112 atoms): 39 s on 16 vCPUs (AMD EPYC).", "rev-vdW-DF2 single point on a slab in our DFT code, with a search for lower electronic states, 3 runs (112 to 145 atoms): 21 to 323 s each on 16 vCPUs (AMD EPYC).", "r²SCAN+rVV10 single point on a slab in our DFT code, with a search for lower electronic states, 2 runs (112 to 145 atoms): 121 to 964 s each on 16 vCPUs (AMD EPYC).", "optB88-vdW single point on a slab in our DFT code, with a search for lower electronic states, 2 runs (112 to 145 atoms): 41 to 847 s each on 16 vCPUs (AMD EPYC, Intel Xeon).", "RPBE single point on a slab in our DFT code, with a search for lower electronic states, 2 runs (112 to 145 atoms): 27 to 122 s each on 16 vCPUs (AMD EPYC).", "searches for saddles and their ends with a learned potential, and not DFT (145 atoms): 44 s on one shared H100.", "rev-vdW-DF2 force constants of an adsorbate by finite differences in our DFT code, 6 runs (145 atoms): 1,254 to 2,219 s each on 16 vCPUs (AMD EPYC, Intel Xeon)."]}